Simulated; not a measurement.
{"formula": "TaVGe", "space_group": "P4/nmm", "property": "electron–phonon coupling and superconductivity", "method": {"name": "An attempt at harmonic phonons and their coupling to the electrons by linear response in r²SCAN, without spin–orbit coupling", "program": "dft", "known_error": "In our tests, several metals that have been made had an imaginary phonon in PBEsol, and of the 48 that didn't, three had one in r²SCAN."}, "notes": ["The run wasn't on the structure given, but on the one to which it relaxes again in r²SCAN without moments."], "caution": "The crystal's structure or ground state is in some doubt; see the notes after the results.", "structure": {"origin_choice": 2, "cell": {"a": 3.587, "c": 7.069}, "sites": [["Ta", "2c", 0.25, 0.25, 0.3632], ["V", "2a", 0.75, 0.25, 0], ["Ge", "2c", 0.25, 0.25, 0.7425]], "relaxed_in": "r²SCAN", "starting_structure": "a calculated one from the Open Quantum Materials Database"}, "values": {"electron_phonon_coupling_lambda": null, "superconducting_temperature_K": null}, "ground_state": {"method": "r²SCAN", "program": "dft", "energy_above_hull_meV_per_atom": 43, "magnetic_order": "antiferromagnetic", "kind_of_order_is_decided_in_this_method": false}, "notes_on_the_results": {"notes": ["No value is given. The ground state has moments, which a run in PBEsol didn't keep, and this calculation is of the crystal without them.", "Its phonons are real at the calculated wavevectors but come out imaginary between them, as they do in a crystal that is nearly unstable, or on a mesh that is too coarse. One such is 0.7i meV, which may be a real instability or the interpolation's fault. There were 4 runs, in which the phonons' mesh, the k-points and the Fermi surface's mesh stood for supercells of the following widths. At 13, 39 and 103 Å, some phonons came out imaginary between the calculated wavevectors. At 14, 29 and 100 Å, the same happened. At 18, 36 and 108 Å, the same happened. At 20, 40 and 101 Å, the same happened. No larger mesh was tried, by our limits on a calculation's memory and time.", "The remaining notes are on the crystal's structure and ground state.", "The crystal lies 43 meV per atom above another structure of this formula, one built by analogy with a form of TaFeGe, in space group Pnma.", "The magnetic order is undecided, since the lowest states are too close to rank with confidence. Only some starts reach its moments, and DFT often gives such a metal moments that the real one lacks, so this one's may not be real."]}, "run_times": {"this_property": ["r²SCAN single point, 2 runs (6 atoms): 6 s (100 k-points) and 16 s (968 k-points) on 4 vCPUs (Intel Xeon).", "r²SCAN relaxation (6 atoms, 432 k-points, 4 steps): 15 s on 4 vCPUs (Intel Xeon).", "r²SCAN DFPT electron–phonon coupling with its ground state, Boltzmann resistivity and Eliashberg equations, completed despite an imaginary phonon, 4 runs (6 atoms): from 6.0 min (256 k-points, 32-point q-mesh, 10,976-point fine k- and q-mesh) to 28 min (486 k-points, 18-point q-mesh, 9,216-point fine k- and q-mesh) on 60 vCPUs (Intel Xeon), summing to 51 min.", "Together these used 51 vCPU-hours."]}}